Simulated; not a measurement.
{"formula": "BeSiAs2", "space_group": "I-42d", "property": "refractive index and optical absorption", "method": {"name": "r²SCAN by independent particles, moved to HSE06's gap, without excitons, local fields, phonons or spin–orbit coupling", "program": "dft", "known_error": "In our tests on 54 crystals with direct gaps over 1.2 eV, it missed the refractive index measured below the gap by 3% on average, while Abbe numbers were about a quarter too high, and absorption near the edge was often only half the measured."}, "notes": ["The onsets share the error of HSE06's gap. In our tests on 150 semiconductors to which it gave 1 to 4 eV, HSE06 missed the measured gap by 0.3 eV on average, and was up to about 1 eV too narrow in ionic ones.", "The remaining notes are on the crystal's structure and ground state.", "The gap in r²SCAN is typically 20 to 30% too narrow, by our tests."], "caution": "Some of these results are doubtful; see the notes after them.", "values": {"refractive_index_at_long_wavelengths": 3.06, "electronic_permittivity": 9.34, "refractive_index_at_589_nm": 3.35, "birefringence_at_long_wavelengths": 0.004, "birefringence_at_589_nm": 0.001, "abbe_number": null, "onset_of_direct_absorption_at_1_per_μm_eV": 2.89, "onset_above_band_gap_eV": 1.23, "onset_of_direct_absorption_at_10_per_μm_eV": 3.32, "direct_absorption_at_589_nm_per_μm": 0, "efficiency_of_an_ideal_solar_cell_0.5_μm_thick_by_direct_absorption_percent": 3.3}, "structure": {"cell": {"a": 5.334, "c": 10.645}, "sites": [["Be", "4a", 0, 0, 0], ["Si", "4b", 0, 0, 0.5], ["As", "8d", 0.2331, 0.25, 0.125]], "relaxed_in": "r²SCAN", "starting_structure": "a calculated one from the Materials Project"}, "ground_state": {"method": "r²SCAN", "program": "dft", "energy_above_hull_meV_per_atom": 0, "magnetic_order": "none"}, "notes_on_the_results": {"notes": ["Every transition is moved up by 0.32 eV, which makes the least direct gap 1.66 eV, as in HSE06. That is also its band gap, to within 0.02 eV.", "The transition across r²SCAN's least direct gap, at Γ, is forbidden or nearly so: its Kane energy 2|p|²/m is under 0.01 eV. The first transition at that point whose mean Kane energy is 1 eV or more lies 1.64 eV higher.", "Direct absorption that is under 1 per μm, but can still matter in a thick piece, begins at the least direct gap of 1.66 eV.", "The polarisations' onsets lie close together: their spread, from where one reaches 1 per μm to where all do, is 0.04 eV.", "Up to 9 eV, the mean ε₂, smoothed, has a peak of 22 at 4.9 eV.", "The mean index rises by 0.2730 from 656 to 486 nm, for an Abbe number of 8.6, which doesn't count, since the crystal absorbs at or near those wavelengths.", "Sunlight (AM1.5G) offers 23.8 mA/cm² above the band gap of 1.66 eV, of which a film 500 nm thick on a mirror, with no reflection at its front, absorbs 2.8. With only the radiative loss of a perfect absorber with that gap, a film's efficiency would be 3.3%.", "Spin–orbit coupling, which is left out, narrows the band gap by 0.09 eV, and may move the onsets by as much."]}, "run_times": {"this_property": ["HSE06 single point with band energies (8 atoms, 5×5×5 k-mesh, bands at 2 k-points): 30 s on 16 vCPUs (AMD EPYC).", "r²SCAN single point with independent-particle optics, 2 runs (8 atoms, 147 k-points): 12 s (1 k-point for the optics, 12 empty bands) and 2.1 min (31 empty bands) on 4 vCPUs (Intel Xeon).", "Together these used 17 vCPU-minutes."]}}